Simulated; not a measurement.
{"formula": "LaPO4", "space_group": "P2_1/c", "property": "quasiparticle band gap", "method": {"name": "G₀W₀ from r²SCAN with the DFT code's correction for the incomplete basis and the self-energy's off-diagonal terms, without phonons or spin–orbit coupling, but for the values that name the coupling", "program": "The DFT code, with the basis correction and the off-diagonal terms from", "known_error": "In our tests on 3 compounds of La or Th, G₀W₀ from r²SCAN with the basis correction and the off-diagonal terms missed 3 measured band gaps by 0.4 eV on average (by 7% in the median) and by 0.6 at worst, and was always too wide. Spin–orbit coupling was included in those tests."}, "notes": ["For the gap with spin–orbit coupling, each band edge is moved as the coupling moves it in r²SCAN.", "Excitons absorb light below this gap: by some tens of meV in a covalent semiconductor, by up to several tenths of an eV in an oxide, and by 1 to 4 eV where molecular ions or separate groups, such as NO₂⁻ or VO₄³⁻, hold them.", "Coordinates of k are in the reciprocal axes of the conventional cell."], "caution": "Some of these results are doubtful; see the notes after them.", "structure": {"cell": {"a": 6.511, "b": 7.097, "c": 8.299, "beta": 126.42}, "sites": [["La", "4e", 0.1818, 0.16, 0.2826], ["P", "4e", 0.3078, 0.6638, 0.1953], ["O", "4e", 0.1173, 0.6693, 0.6195], ["O", "4e", 0.1958, 0.5078, 0.2506], ["O", "4e", 0.3293, 0.6075, 0.0264], ["O", "4e", 0.4186, 0.215, 0.1291]], "relaxed_in": "r²SCAN", "starting_structure": "a measured one from the Crystallography Open Database"}, "values": {"band_gap_eV": 8.69, "gap_type": "indirect", "valence_top_at": "zone-boundary point k = (0.5, 0, 0)", "conduction_bottom_at": "Γ", "least_direct_gap_eV": 8.8, "least_direct_gap_at": "Γ", "numerical_error_eV": 0.27, "quasiparticle_weight_at_valence_top": 0.79, "quasiparticle_weight_at_conduction_bottom": null, "gap_between_the_same_states_in_r²SCAN_eV": null, "gap_between_the_same_states_with_bare_exchange_eV": null, "band_gap_with_spin_orbit_eV": 8.66, "least_direct_gap_with_spin_orbit_eV": 8.77}, "measured": ["Measured: band gap 8.7 eV.", "Measured: optical gap 8.0 eV (host exciton creation energy near 10 K)."], "ground_state": {"method": "r²SCAN", "program": "dft", "energy_above_hull_meV_per_atom": 0, "band_gap_eV": 5.37, "magnetic_order": "none"}, "notes_on_the_results": {"notes": ["In r²SCAN the conduction-band bottom is at a point near k = (0.32, 0, −0.37), where G₀W₀'s band is too near its own bottom to tell which is lower.", "On 20 k-points, with the screening and the empty bands cut off at 100 eV, G₀W₀'s gap is an unconverged 8.52 eV between the two states that form the edges with the basis correction, but before the bands mix. Extrapolating the mesh, from 8 and 20 points, changes that by −0.01 eV. The DFT code's own correction for the incomplete basis, taken from two further runs on that finer mesh, one without it and one with it and with the program's own choice of bands and screening cutoff, changes it by +0.52 eV. The self-energy's off-diagonal terms, which let the bands mix, are from one more run on that mesh, with more bands, and change the gap by −0.34 eV. An edge lies between the mesh's points, where the correction is interpolated. The numerical error is about ±0.27 eV, mostly from the basis. The basis's share of that error isn't measured for this crystal, but is taken as 40% of the correction, and at least 0.25 eV. That of the mixing is taken as 1% of the gap.", "Leaving out phonons usually makes so wide a gap wider than the real one, but G₀W₀ itself can fall short here, and the two errors then partly cancel: against measured gaps with the phonons' narrowing removed, G₀W₀ from r²SCAN (with an extrapolated basis) was 0.3 eV too narrow in MgO and 0.9 in LiF.", "r²SCAN can mix the empty f levels of La with the d levels, which the off-diagonal terms can undo.", "The off-diagonal terms bring another state to the conduction bottom, so its weight Z and the gaps between the same states aren't given.", "The compact f levels of La converge very slowly with the basis in GW, so where they form a band edge, the gap rests on the DFT code's correction for that basis, and may be off by a few tenths of an eV.", "The quasiparticle equation is linearised, but for the off-diagonal terms' effect, which is the difference between its roots with and without them. The weights Z are from the runs without the basis correction.", "The DFT code gives the quasiparticle levels and their correction for the basis, and our own scripts extrapolate them in k-points and interpolate them onto a denser mesh of k-points.", "The remaining notes are on the crystal's structure and ground state.", "Only estimates put some other structures of this formula higher, so one may still be lower. They rest partly on a stored DFT result in the DFT code's r²SCAN, and partly on structures that a learned potential relaxed, and DFT didn't."]}, "run_times": {"this_property": ["G₀W₀@r²SCAN quasiparticle energies with their ground state (24 atoms, 8 k-points, 781 bands, 100 eV screening cutoff): 84 s on 4 vCPUs (AMD EPYC).", "G₀W₀@r²SCAN quasiparticle energies with their ground state (24 atoms, 20 k-points, 781 bands, 100 eV screening cutoff): 69 s on 16 vCPUs (AMD EPYC).", "r²SCAN single point with band energies, 2 runs (24 atoms, 36 k-points): 13 s (bands at 2 k-points) and 16 s (bands at 8 k-points) on 4 vCPUs (AMD EPYC).", "G₀W₀@r²SCAN quasiparticle energies without the basis correction, with their ground state (24 atoms, 20 k-points, 781 bands, 100 eV screening cutoff): 2.8 min on 4 vCPUs (Intel Xeon).", "G₀W₀@r²SCAN quasiparticle energies with the basis correction, with their ground state (24 atoms, 20 k-points, 570 bands, 101 eV screening cutoff): 4.0 min on 4 vCPUs (Intel Xeon).", "G₀W₀@r²SCAN quasiparticle energies with the basis correction and off-diagonal terms, with their ground state (24 atoms, 20 k-points, 696 bands, 101 eV screening cutoff): 8.8 min on 4 vCPUs (Intel Xeon).", "r²SCAN+SOC single point with band energies (24 atoms, 36 k-points, with a search for the band edges over many further k-points): 27 s on 16 vCPUs (AMD EPYC).", "Together these used 95 vCPU-minutes."]}}